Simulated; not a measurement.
{"property": "binding energies and charge levels of a defect pair", "host": "monoclinic HfO₂", "formula": "HfO2", "space_group": "P2_1/c", "defect": "Mg on a site of Hf next to a vacancy of O", "symbol": "Mg_Hf–v_O", "method": "The defects' values and the gaps are calculated by DFT, and not measured. The main ones are the hybrid HSE06's, with PBE0's and r²SCAN's beside them where those were obtained. The program is the DFT code, a plane-wave PAW code, at 420 eV, with one mean-value k-point in each supercell. In every functional the cell is held at r²SCAN's lattice, and the host's sites and the distances between them are r²SCAN's. At each charge r²SCAN relaxed many starts in the small cell (sites, bonds made or broken, spins and random moves), and the best of those in the main cell. HSE06 then relaxed the best few at the charges that might be stable, with further starts where a carrier might settle on one atom. PBE0, whose gap is wider, relaxed HSE06's lowest states again. Charged cells have Kumagai and Oba's correction (Phys. Rev. B 89, 195205), by our own code, with the static permittivity. Band edges are the perfect crystal's in the same functional, a hybrid's from a coarse mesh plus r²SCAN's change to a fine one, and they aren't shifted to the measured gap. As a check of the size, r²SCAN's lowest structures were relaxed again in the large cell. There is no spin–orbit coupling, dispersion term or vibrational energy. Each run's spin is collinear and fixed. Open shells with no net spin were tried only on dangling bonds in a covalent crystal, or where some moments had turned over by themselves. Holes on separate anions were mostly tried only with parallel spins, so their net spin is undecided.", "known_error": "Against 60 measured levels of pairs, most of them in Si and none a deep one in an oxide, this method's HSE06 missed by 0.09 eV on average and by at most 0.42, so close levels or spins may be in the wrong order, and 14 of the 60 came out metastable or at or beyond a band's edge. Against 18 measured binding energies HSE06 missed by 0.21 eV on average and by at most 0.74, nearly always binding too strongly. Other functionals' values weren't checked against measurements. Levels in wide-gap oxides and nitrides are probably less sure, since they move with the share of exact exchange. The large cell moved about 95% of r²SCAN's levels and bindings by 0.09 eV or less, though it tends to move a layered host's further. Searching 61 defects again, with three times the random moves, found a lower state in HSE06 for 5 of them, by 0.2 to 0.5 eV, and at 7 of 183 stable charges.", "definitions": "The two parts are nearest neighbours of their kinds of site, and an interstitial lies beside its partner or on an atom beside it. A binding energy is the separate parts' energy less the pair's, so it's positive where they attract. At a fixed charge the parts share it in the cheapest way that their counted states allow, which may leave a hole (h⁺) or an electron (e⁻) to the crystal. At a given Fermi level each has its own stable charge, and electrons come and go at that level. A neutral defect is the lowest of its neutral state and its charged ones with their carriers given to the crystal, at the band's edge or self-trapped. Each charge has the lowest sites, shape and spin that were found for it, so a level may join states on unlike sites. Levels are thermodynamic. Stable charges, structures and unlabelled values are HSE06's. A level at or just beyond an edge is of a localised state, and may lie inside the real gap, above all where HSE06's is too narrow. Another functional's values are for the same charges, from its own valence band, and may lie outside its own gap. They're left out where no such state was obtained in it, or its lowest isn't counted. A state isn't counted if a carrier has over 30% of its weight spread on the far half of the atoms, so shallow, hydrogen-like levels are missing, and such a donor or acceptor shows as charged across the gap. Nor is one in which the host breaks down at an extreme charge, by joining its anions with more holes than the parts bring or by further atoms leaving their sites, though most that have a milder charge's shape do count, as do most pairs with v_O at +2. Such states weren't searched in full. A state's energy is its cell's less the perfect cell's, with its electrons exchanged at the valence band's top and no reservoir for its atoms. Its nearest atoms are in Å from its middle. An atom's moment is the spin in its share of the cell, which can be a neighbour's dangling bond's. A small v is a vacancy.", "notes_with_values_in_HSE06_unless_they_name_another_method": ["Some of these results are doubtful; see the notes after them."], "band_gap_eV": {"HSE06": 5.69, "PBE0": 6.45, "r2SCAN": 4.59}, "binding_energies": {"at_fixed_charge": [{"reaction": "Mg_Hf(0) + v_O(+2) → Mg_Hf–v_O(+2)", "binding_eV": {"HSE06": 1.07, "PBE0": 1.08, "r2SCAN": 1.04, "r2SCAN_in_the_large_cell": 1.02}}, {"reaction": "Mg_Hf(-2) + v_O(+2) → Mg_Hf–v_O(0)", "binding_eV": {"HSE06": 1.78, "PBE0": 1.79, "r2SCAN": 1.73, "r2SCAN_in_the_large_cell": 1.73}}, {"reaction": "Mg_Hf(-2) + v_O(+1) → Mg_Hf–v_O(-1)", "binding_eV": {"HSE06": 0.96, "PBE0": 0.97, "r2SCAN": 0.95, "r2SCAN_in_the_large_cell": 0.95}}, {"reaction": "Mg_Hf(-2) + v_O(0) → Mg_Hf–v_O(-2)", "binding_eV": {"HSE06": 0.01, "PBE0": 0.01, "r2SCAN": 0.01, "r2SCAN_in_the_large_cell": 0.01}}], "by_fermi_level_in_HSE06": [{"fermi_level": "the host's own trapped hole's", "reaction": "Mg_Hf(+2) + v_O(+2) + 2 e⁻ → Mg_Hf–v_O(+2)", "doubt": "Undecided, since in HSE06 it would move by -0.9 eV with the rearranged states that aren't counted.", "binding_eV": {"HSE06": 0.52}}, {"fermi_level": "mid-gap", "reaction": "Mg_Hf(-2) + v_O(+2) → Mg_Hf–v_O(0)", "binding_eV": {"HSE06": 1.78}}, {"fermi_level": "the conduction band's bottom", "reaction": "Mg_Hf(-2) + v_O(-2) → Mg_Hf–v_O(-2) + 2 e⁻", "binding_eV": {"HSE06": -0.41}}], "between_neutral_defects_in_HSE06": {"binding_eV": {"HSE06": 6.79}, "with_their_carriers_in_the_crystal": []}, "further_apart_in_r2SCAN": {"charge": 0, "about": "Some pairings beyond nearest neighbours, on the nearest pair's kinds of site, each relaxed once at its spin, with no search. A negative energy means that it's bound more strongly.", "pairings": [{"sites_apart_Å": 3.57, "energy_above_the_nearest_pair_eV": {"r2SCAN": 0.96}}, {"sites_apart_Å": 3.73, "energy_above_the_nearest_pair_eV": {"r2SCAN": 1.09}}, {"sites_apart_Å": 3.92, "energy_above_the_nearest_pair_eV": {"r2SCAN": 0.97}}, {"sites_apart_Å": 4.28, "energy_above_the_nearest_pair_eV": {"r2SCAN": 1.01}}, {"sites_apart_Å": 4.52, "energy_above_the_nearest_pair_eV": {"r2SCAN": 0.99}}, {"sites_apart_Å": 4.77, "energy_above_the_nearest_pair_eV": {"r2SCAN": 0.97}}, {"sites_apart_Å": 4.87, "energy_above_the_nearest_pair_eV": {"r2SCAN": 0.96}}, {"sites_apart_Å": 4.98, "energy_above_the_nearest_pair_eV": {"r2SCAN": 1.03}}]}}, "stable_charges_in_HSE06": [2, 0, -1, -2], "charge_transition_levels": [{"transition": "(+2/0)", "above_valence_band_eV": {"HSE06": 0.97, "PBE0": 1.35, "r2SCAN": 0.13, "r2SCAN_in_the_large_cell": 0.13}, "below_conduction_band_in_HSE06_eV": 4.72}, {"transition": "(0/-1)", "above_valence_band_eV": {"HSE06": 4.45, "PBE0": 4.83, "r2SCAN": 3.63, "r2SCAN_in_the_large_cell": 3.63}, "below_conduction_band_in_HSE06_eV": 1.24}, {"transition": "(-1/-2)", "above_valence_band_eV": {"HSE06": 4.98, "PBE0": 5.36, "r2SCAN": 4.23, "r2SCAN_in_the_large_cell": 4.24}, "below_conduction_band_in_HSE06_eV": 0.71}], "levels_of_metastable_charges_between": [{"transition": "(+2/+1)", "above_valence_band_eV": {"HSE06": 1.22, "r2SCAN": 0.2}, "below_conduction_band_in_HSE06_eV": 4.47}, {"transition": "(+1/0)", "above_valence_band_eV": {"HSE06": 0.72, "r2SCAN": 0.07}, "below_conduction_band_in_HSE06_eV": 4.97}], "levels_at_or_just_beyond_an_edge_in_HSE06": [{"transition": "(-2/-3)", "above_valence_band_eV": {"HSE06": 5.77, "PBE0": 6.18, "r2SCAN": 4.92, "r2SCAN_in_the_large_cell": 4.92}, "below_conduction_band_in_HSE06_eV": -0.09, "below_conduction_band_in_PBE0_eV": 0.27}], "parts_alone": {"Mg_Hf": {"stable_charges_in_HSE06": [2, 1, 0, -2], "charge_transition_levels": [{"transition": "(+2/+1)", "above_valence_band_eV": {"HSE06": 0.16, "PBE0": 0.54}, "below_conduction_band_in_HSE06_eV": 5.53}, {"transition": "(+1/0)", "above_valence_band_eV": {"HSE06": 0.61, "PBE0": 0.99}, "below_conduction_band_in_HSE06_eV": 5.08}, {"transition": "(0/-2)", "above_valence_band_eV": {"HSE06": 1.32, "PBE0": 1.7, "r2SCAN": 0.48, "r2SCAN_in_the_large_cell": 0.48}, "below_conduction_band_in_HSE06_eV": 4.37}], "levels_of_metastable_charges_between": [{"transition": "(0/-1)", "above_valence_band_eV": {"HSE06": 1.61, "PBE0": 1.99, "r2SCAN": 0.58, "r2SCAN_in_the_large_cell": 0.6}, "below_conduction_band_in_HSE06_eV": 4.08}, {"transition": "(-1/-2)", "above_valence_band_eV": {"HSE06": 1.03, "PBE0": 1.42, "r2SCAN": 0.37, "r2SCAN_in_the_large_cell": 0.36}, "below_conduction_band_in_HSE06_eV": 4.66}]}, "v_O": {"stable_charges_in_HSE06": [2, 1, 0, -1, -2], "charge_transition_levels": [{"transition": "(+2/+1)", "above_valence_band_eV": {"HSE06": 3.63, "PBE0": 4.01, "r2SCAN": 2.85, "r2SCAN_in_the_large_cell": 2.85}, "below_conduction_band_in_HSE06_eV": 2.05}, {"transition": "(+1/0)", "above_valence_band_eV": {"HSE06": 4.02, "PBE0": 4.4, "r2SCAN": 3.3, "r2SCAN_in_the_large_cell": 3.3}, "below_conduction_band_in_HSE06_eV": 1.67}, {"transition": "(0/-1)", "above_valence_band_eV": {"HSE06": 5.32, "PBE0": 5.72, "r2SCAN": 4.47, "r2SCAN_in_the_large_cell": 4.47}, "below_conduction_band_in_HSE06_eV": 0.37}, {"transition": "(-1/-2)", "above_valence_band_eV": {"HSE06": 5.64, "PBE0": 6.05, "r2SCAN": 4.76, "r2SCAN_in_the_large_cell": 4.76}, "below_conduction_band_in_HSE06_eV": 0.05}]}}, "states": [{"method": "HSE06", "charge": 2, "stable_for_fermi_levels_eV": [0.0, 0.97], "net_spin_μB": 0, "structure": "One Mg lies 0.42 Å from a 7-fold site of Hf, with 6 O at 2.00 to 2.19 Å. A 3-fold site of O is empty, 2.39 Å from the Mg. Of the host's other atoms, these have drawn together: O–O from 2.79 to 1.47 Å. Of the host's other atoms, these have drawn apart: Hf–O from 2.14 to 3.02 Å.", "energy_eV": {"HSE06": 14367.524}, "of_which_Kumagai_Oba_correction_eV": -0.168, "nearest_atoms": ["Mg -1.07 0.51 -0.17", "O -1.37 -0.92 -1.53", "O 0.60 1.68 -0.14", "O -2.26 1.73 0.95", "O -1.74 1.67 -1.76", "O -1.77 -0.99 1.11", "O 3.05 -0.96 0.97", "O 0.34 1.36 1.28", "Hf 2.35 -2.20 -0.65", "Hf 1.90 0.20 2.19", "O 1.43 -1.24 -2.25", "O 0.59 -1.23 2.71", "O 0.51 -3.01 -0.73"], "next_state_found": {"method": "HSE06", "higher_by_eV": {"HSE06": 0.23}, "net_spin_μB": 0, "structure": "One Mg lies on a 7-fold site of Hf, with 6 O at 2.07 to 2.26 Å. A 3-fold site of O is empty, 2.29 Å from the Mg. Of the host's other atoms, these have drawn together: O–O from 2.79 to 1.46 Å. Of the host's other atoms, these have drawn apart: Hf–O from 2.14 to 3.04 Å."}}, {"method": "HSE06", "charge": 1, "stable_for_fermi_levels_eV": null, "net_spin_μB": 1, "structure": "One Mg lies 0.30 Å from a 7-fold site of Hf, with 6 O at 2.06 to 2.18 Å. A 3-fold site of O is empty, 2.30 Å from the Mg. Its largest moments, in μB, are 0.82 on O.", "energy_eV": {"HSE06": 14368.744}, "of_which_Kumagai_Oba_correction_eV": -0.171}, {"method": "HSE06", "charge": 0, "stable_for_fermi_levels_eV": [0.97, 4.45], "net_spin_μB": 0, "structure": "One Mg lies on a 7-fold site of Hf, with 6 O at 2.06 to 2.28 Å. A 3-fold site of O is empty, 2.29 Å from the Mg.", "energy_eV": {"HSE06": 14369.459}, "of_which_Kumagai_Oba_correction_eV": 0, "nearest_atoms": ["Mg -0.97 0.59 -0.15", "O 0.43 1.91 -0.88", "O -2.40 1.64 0.90", "O 0.01 1.07 1.68", "O 2.90 -1.03 0.94", "O -1.43 -0.97 -1.54", "O -1.98 1.59 -1.80", "Hf 2.25 -2.27 -0.66", "O -1.87 -1.10 1.09", "Hf 1.69 0.17 2.18", "O 1.34 -1.33 -2.28", "O 0.41 -3.08 -0.74", "O 0.55 -1.44 2.71", "O 2.76 1.60 0.88"], "next_state_found": {"method": "HSE06", "higher_by_eV": {"HSE06": 0.04}, "net_spin_μB": 0, "structure": "One Mg lies on a 7-fold site of Hf, with 6 O at 2.02 to 2.29 Å. A 3-fold site of O is empty, 2.31 Å from the Mg."}}, {"method": "HSE06", "charge": -1, "stable_for_fermi_levels_eV": [4.45, 4.98], "net_spin_μB": 1, "structure": "One Mg lies on a 7-fold site of Hf, with 6 O at 2.02 to 2.33 Å. A 3-fold site of O is empty, 2.24 Å from the Mg. Its largest moments, in μB, are 0.33 on Hf and 0.24 on Hf.", "energy_eV": {"HSE06": 14373.907}, "of_which_Kumagai_Oba_correction_eV": 0.345, "nearest_atoms": ["Mg 0.61 -0.84 -0.40", "O -1.20 -1.72 -0.55", "O -0.23 0.09 -2.09", "O 1.69 -2.27 -1.53", "Hf -2.40 1.96 0.13", "O 1.25 -2.18 1.13", "Hf 0.14 1.51 2.33", "O 2.21 0.46 -1.34", "O 1.58 0.41 1.31", "O -1.59 2.57 1.99", "O -1.05 -0.01 2.99", "O -1.14 3.37 -0.60", "O 1.19 3.05 1.10", "O -3.00 0.48 -1.26", "O -3.42 0.38 1.33"], "next_state_found": {"method": "HSE06", "higher_by_eV": {"HSE06": 0.12}, "net_spin_μB": 1, "structure": "One Mg lies on a 7-fold site of Hf, with 6 O at 2.06 to 2.31 Å. A 3-fold site of O is empty, 2.14 Å from the Mg. Its largest moments, in μB, are 0.29 on Hf, 0.22 on Hf and 0.11 on Mg."}}, {"method": "HSE06", "charge": -2, "stable_for_fermi_levels_eV": [4.98, 5.69], "net_spin_μB": 0, "structure": "One Mg lies on a 7-fold site of Hf, with 6 O at 2.02 to 2.44 Å. A 4-fold site of O is empty, 2.27 Å from the Mg.", "energy_eV": {"HSE06": 14378.882}, "of_which_Kumagai_Oba_correction_eV": 0.876, "nearest_atoms": ["Mg 0.59 0.77 -0.59", "O 2.26 -0.33 -0.31", "O 1.66 2.32 -1.35", "Hf -2.11 0.34 1.54", "Hf 0.02 -2.24 1.98", "O 1.25 1.44 1.34", "O -0.18 -0.71 -2.00", "Hf -1.70 -1.77 -1.01", "O -1.11 1.88 0.40", "O -0.72 1.89 -2.32", "O -2.89 -0.29 -0.33", "O -1.04 -3.26 0.36", "O -1.01 -0.68 3.17", "O 1.76 -1.18 2.28"], "next_state_found": {"method": "HSE06", "higher_by_eV": {"HSE06": 0.04}, "net_spin_μB": 0, "structure": "One Mg lies on a 7-fold site of Hf, with 6 O at 2.07 to 2.54 Å. A 3-fold site of O is empty, 1.88 Å from the Mg."}}, {"method": "HSE06", "charge": -3, "stable_for_fermi_levels_eV": null, "net_spin_μB": 1, "structure": "One Mg lies on a 7-fold site of Hf, with 6 O at 2.06 to 2.49 Å. A 3-fold site of O is empty, 1.94 Å from the Mg. Its largest moments, in μB, are 0.36 on Hf.", "energy_eV": {"HSE06": 14384.655}, "of_which_Kumagai_Oba_correction_eV": 1.518}, {"method": "HSE06", "charge": -4, "stable_for_fermi_levels_eV": null, "net_spin_μB": 0, "structure": "One Mg lies on a 7-fold site of Hf, with 6 O at 2.07 to 2.45 Å. A 3-fold site of O is empty, 1.97 Å from the Mg.", "energy_eV": {"HSE06": 14390.606}, "of_which_Kumagai_Oba_correction_eV": 2.329}], "search": {"charges_tried": [-6, -5, -4, -3, -2, -1, 0, 1, 2], "r2SCAN_relaxations_in_the_small_cell": 465, "r2SCAN_relaxations_in_the_main_cell": 38, "HSE06_relaxations": 28}, "host_crystal": {"lattice": "relaxed in r²SCAN", "primitive_cell_Å": ["5.1140 0.0000 -0.0063", "0.0000 5.1815 0.0000", "-0.8642 0.0000 5.2243"], "atoms_Å": ["Hf 0.8923 0.2168 1.5230", "Hf 3.3574 4.9648 3.6950", "Hf 3.7896 2.8075 1.0828", "Hf 0.4602 2.3740 4.1351", "O -0.1845 3.8465 2.7241", "O 4.4343 1.3350 2.4938", "O 4.0022 1.2557 5.1060", "O 0.2476 3.9258 0.1120", "O 1.6318 0.8613 3.4243", "O 2.6180 4.3202 1.7937", "O 2.1859 3.4521 4.4058", "O 2.0639 1.7294 0.8121"], "static_permittivity_in_r2SCAN_xx_yy_zz": [19.8, 18.3, 15.0], "supercells": {"small": {"atoms": 96, "nearest_image_Å": 10.6}, "main": {"atoms": 144, "nearest_image_Å": 12.4, "matrix": [[-1, 2, -1], [1, 2, 1], [2, -1, -1]], "k_point": [0.23, -0.23, -0.208]}, "large": {"atoms": 288, "nearest_image_Å": 15.9}}}, "notes_on_the_results": {"notes_with_values_in_HSE06_unless_they_name_another_method": ["Mg_Hf–v_O(+2) has more bonds between the host's anions than at 0, so its further holes may be held by the rearranged host as much as by the defect.", "Mg_Hf(+2) has more bonds between the host's anions than at -2, so its further holes may be held by the rearranged host as much as by the defect.", "Mg_Hf(+1) has more bonds between the host's anions than at -2, so its further holes may be held by the rearranged host as much as by the defect.", "Mg_Hf(+1) has a state in which atoms of the host have joined or left their sites to take the further holes, which isn't counted. It would lie under the less positive charges for a Fermi level below 0.79 eV. The state that is given lies 0.19 eV above it.", "Mg_Hf(+2) has a state in which atoms of the host have joined or left their sites to take the further holes, which isn't counted. It would lie under the less positive charges for a Fermi level below 0.81 eV. The state that is given lies 0.86 eV above it.", "v_O(-2) has another spin within 0.1 eV, so its spin is undecided.", "In HSE06 the host traps a hole by itself, 0.10 eV from the band's edge, so a further one that a defect holds no more than 0.05 eV deeper isn't counted."]}, "run_times": ["search of many r²SCAN relaxations, four at a time, in the small cell, 14 runs (95 to 96 atoms): 1,734 to 6,076 s each on 16 vCPUs (AMD EPYC, Intel Xeon).", "r²SCAN relaxation, in the main cell, 47 runs: 63 to 487 s each on 8 vCPUs (AMD EPYC, Intel Xeon).", "HSE06 band edges, in the primitive cell (12 atoms): 17 s on 32 vCPUs (AMD EPYC).", "r²SCAN band edges, in the primitive cell, 2 runs (12 atoms): 8 to 42 s each on 32 vCPUs (AMD EPYC).", "HSE06 relaxation, in the main cell, 29 runs: 7 to 42 s each on one H100.", "r²SCAN relaxation, in the large cell: 94 s on 32 vCPUs (AMD EPYC).", "r²SCAN relaxation, in the large cell, 5 runs: 7 to 13 s each on one H100.", "PBE0 relaxation, in the main cell, 6 runs: 6 to 10 s each on one H100.", "PBE0 band edges, in the primitive cell (12 atoms): 15 s on 32 vCPUs (AMD EPYC)."]}